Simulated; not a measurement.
{"formula": "Lu2GeO5", "space_group": "C2/c", "property": "phonon spectrum", "method": {"name": "harmonic phonons by finite displacements in r²SCAN", "program": "The DFT code for the forces and phonopy 4.13 for the interpolation, with our own scripts for the force constants and sums", "known_error": "In our tests of r²SCAN on insulators without moments, the highest optical frequency at Γ, without any longitudinal shift, was typically 1.3% from the measured one (91 crystals) and the entropy at 298 K 1.2% (62), with nine in ten within about 6 and 4%, but one soft polar mode was 30% too low."}, "notes": ["The force constants are from frozen waves at 6 distinct wavevectors, on a superlattice that is at least 13 Å across.", "The LO–TO splitting is from Born charges and ε∞ found by perturbation theory with r²SCAN.", "The optical frequencies at Γ are without the shift of the longitudinal modes.", "The sums over the modes are given whether or not the crystal survives to each temperature, and leave out anharmonicity and thermal expansion.", "An instability between the calculated wavevectors could be missed, as could a weak one to a uniform strain.", "The Debye temperature is that of a Debye spectrum with the same mean frequency, and can lie far from the usual one, which rests on the sound waves.", "The dispersion's lines are in the reciprocal axes of the conventional cell, and run from Γ up to the wave that doubles the primitive cell. A point with * is interpolated, which is least sure for the lowest branches, and can make a real mode imaginary. At ζ = 0 the longitudinal modes have their shift for that direction. Only the lowest and the highest modes are listed, and … stands for the rest.", "Wavevectors q are in the reciprocal axes of the conventional cell.", "The remaining notes are on the crystal's structure and ground state.", "The gap in r²SCAN is typically 20 to 30% too narrow, by our tests."], "caution": "The crystal's structure or ground state is in some doubt; see the notes after the results.", "structure": {"cell": {"a": 14.686, "b": 6.734, "c": 10.281, "beta": 121.82}, "sites": [["Lu", "8f", 0.0361, 0.2416, 0.4676], ["Lu", "8f", 0.137, 0.1271, 0.8389], ["Ge", "8f", 0.1857, 0.4035, 0.3081], ["O", "8f", 0.0166, 0.0987, 0.8973], ["O", "8f", 0.0834, 0.4889, 0.1299], ["O", "8f", 0.118, 0.2001, 0.3286], ["O", "8f", 0.1946, 0.1577, 0.6775], ["O", "8f", 0.2054, 0.4227, 0.9459]], "relaxed_in": "r²SCAN", "starting_structure": "a calculated one from the Materials Project"}, "values": {"has_imaginary_modes": false, "highest_frequency_cm-1": 866, "optical_frequencies_at_gamma_cm-1": [56, 70, 74, 74, 80, 82, 88, 89, 101, 102, 104, 108, 121, 125, 126, 131, 137, 137, 139, 144, 146, 157, 159, 168, 169, 177, 180, 188, 190, 193, 193, 195, 199, 204, 213, 229, 230, 255, 266, 268, 268, 270, 280, 281, 282, 290, 306, 319, 322, 325, 335, 344, 356, 360, 368, 375, 380, 389, 392, 398, 406, 409, 414, 427, 433, 455, 458, 462, 462, 468, 492, 496, 511, 549, 576, 591, 613, 723, 738, 741, 742, 749, 756, 787, 788, 797, 809, 811, 812, 818, 823, 832, 838], "highest_longitudinal_frequency_at_gamma_cm-1": 862, "frequencies_at_zone_boundary_cm-1": {"q = (1, 0, 1/2)": [37, 37, 57, 57, 70, 70, 77, 77, 89, 89, 93, 93, 106, 106, 113, 113, 117, 117, 129, 129, 139, 139, 148, 148, 157, 157, 173, 173, 175, 175, 188, 188, 198, 198, 206, 206, 214, 214, 227, 227, 266, 266, 268, 268, 271, 271, 285, 285, 291, 291, 298, 298, 346, 346, 356, 356, 362, 362, 371, 371, 398, 398, 412, 412, 428, 428, 438, 438, 452, 452, 462, 462, 479, 479, 488, 488, 603, 603, 608, 608, 729, 729, 744, 744, 752, 752, 788, 788, 808, 808, 814, 814, 830, 830, 846, 846], "q = (0, 0, 1/2)": [46, 46, 54, 54, 71, 71, 73, 73, 85, 85, 98, 98, 102, 102, 116, 116, 121, 121, 131, 131, 138, 138, 149, 149, 158, 158, 168, 168, 175, 175, 190, 190, 194, 194, 208, 208, 216, 216, 224, 224, 255, 255, 266, 266, 273, 273, 287, 287, 313, 313, 321, 321, 330, 330, 352, 352, 367, 367, 376, 376, 400, 400, 405, 405, 430, 430, 436, 436, 453, 453, 466, 466, 486, 486, 508, 508, 567, 567, 603, 603, 730, 730, 753, 753, 769, 769, 786, 786, 802, 802, 817, 817, 823, 823, 836, 836], "q = (1, 0, 0)": [49, 52, 54, 61, 64, 71, 72, 72, 88, 93, 94, 101, 102, 109, 114, 114, 114, 122, 126, 133, 137, 143, 145, 148, 150, 163, 163, 174, 176, 180, 182, 191, 195, 203, 205, 206, 208, 214, 221, 244, 255, 262, 265, 265, 273, 276, 280, 282, 284, 299, 321, 323, 327, 349, 350, 359, 360, 363, 372, 379, 391, 393, 404, 410, 429, 435, 439, 447, 448, 455, 458, 472, 478, 481, 483, 485, 592, 595, 602, 616, 725, 739, 744, 746, 765, 773, 776, 790, 791, 794, 818, 822, 822, 828, 829, 866], "q = (1/2, 1/2, 0)": [50, 69, 70, 71, 72, 80, 86, 87, 89, 98, 101, 103, 104, 108, 114, 114, 126, 127, 128, 131, 138, 141, 144, 150, 158, 159, 169, 171, 174, 174, 184, 185, 188, 196, 196, 205, 208, 222, 222, 233, 255, 261, 262, 263, 274, 275, 282, 285, 287, 316, 317, 319, 322, 353, 358, 368, 369, 374, 374, 383, 393, 396, 397, 403, 414, 420, 427, 440, 447, 453, 459, 469, 485, 486, 497, 528, 554, 584, 605, 617, 720, 736, 746, 748, 758, 764, 786, 804, 811, 812, 816, 820, 822, 829, 830, 832], "q = (1/2, 1/2, 1/2)": [61, 64, 68, 74, 75, 79, 79, 88, 92, 92, 98, 105, 107, 109, 110, 117, 125, 128, 133, 133, 138, 143, 144, 149, 151, 154, 166, 168, 173, 178, 187, 188, 190, 194, 195, 208, 209, 220, 221, 232, 256, 260, 262, 265, 266, 281, 281, 283, 299, 305, 317, 323, 329, 341, 354, 364, 369, 375, 378, 384, 386, 392, 397, 407, 421, 427, 431, 436, 441, 451, 466, 466, 483, 487, 497, 528, 559, 583, 608, 608, 726, 731, 745, 750, 761, 770, 786, 792, 813, 813, 816, 816, 821, 827, 831, 838]}, "dispersion_cm-1": {"(ζ, 0, 0)": {"ζ = 0": [0, 0, 0, 57, 71, 74, 75, 80, 82, 88, 89, 101, 102, 104, 108, 121, 125, "…", 818, 823, 832, 838, 860], "ζ = 1/2*": [37, 38, 51, 62, 63, 70, 74, 81, 82, 85, 95, 97, 104, 106, 111, "…", 820, 823, 828, 833, 864], "ζ = 1": [49, 52, 54, 61, 64, 71, 72, 72, 88, 93, 94, 101, 102, 109, 114, "…", 822, 822, 828, 829, 866]}, "(0, ζ, 0)": {"ζ = 0": [0, 0, 0, 56, 71, 74, 74, 81, 82, 88, 89, 101, 102, 104, 108, 121, 125, "…", 816, 818, 823, 832, 838], "ζ = 1/2*": [48, 60, 70, 73, 78, 81, 81, 87, 93, 95, 97, 97, 105, 107, 112, "…", 818, 821, 827, 832, 838], "ζ = 1": [49, 52, 54, 61, 64, 71, 72, 72, 88, 93, 94, 101, 102, 109, 114, "…", 822, 822, 828, 829, 866]}, "(0, 0, ζ)": {"ζ = 0": [0, 0, 0, 56, 71, 74, 77, 80, 82, 88, 89, 101, 102, 105, 108, 121, 125, "…", 818, 820, 823, 832, 838], "ζ = 1/4*": [25, 28, 38, 58, 68, 71, 80, 80, 84, 88, 88, 97, 103, 106, 108, "…", 819, 822, 822, 833, 838], "ζ = 1/2": [46, 46, 54, 54, 71, 71, 73, 73, 85, 85, 98, 98, 102, 102, 116, 116, 121, 121, 131, 131, 138, 138, 149, 149, 158, 158, 168, 168, 175, 175, "…", 786, 786, 802, 802, 817, 817, 823, 823, 836, 836]}}, "density_of_states": {"bin_width_cm-1": 50, "percent_of_modes": [1, 11, 12, 11, 6, 9, 5, 8, 7, 6, 1, 2, 2, 0, 4, 5, 8, 0]}, "mean_frequency_cm-1": 353, "mean_frequency_by_element_cm-1": {"Lu": 133, "Ge": 312, "O": 449}, "debye_temperature_of_the_mean_frequency_K": 677, "widest_gap_cm-1": 85, "branch_groups": [{"branches": 40, "range_cm-1": [0, 244], "kinetic_energy_percent": {"Lu": 56, "O": 30, "Ge": 14}}, {"branches": 36, "range_cm-1": [252, 534], "kinetic_energy_percent": {"O": 83, "Ge": 13}}, {"branches": 4, "range_cm-1": [548, 635], "kinetic_energy_percent": {"O": 97}}, {"branches": 16, "range_cm-1": [720, 866], "kinetic_energy_percent": {"O": 89, "Ge": 11}}], "zero_point_energy_meV_per_atom": 65.6, "vibrational_free_energy_meV_per_atom": {"50 K": 65, "100 K": 63, "200 K": 52, "298 K": 33, "600 K": -60, "1000 K": -239}, "vibrational_entropy_J_per_K_mol_atoms": {"50 K": 1.9, "100 K": 6.3, "200 K": 14.8, "298 K": 21.8, "600 K": 36.7, "1000 K": 48.8}, "isochoric_heat_capacity_J_per_K_mol_atoms": {"50 K": 3.9, "100 K": 9.1, "200 K": 15.6, "298 K": 19.1, "600 K": 23.0, "1000 K": 24.2}, "isochoric_specific_heat_at_298_K_J_per_g_K": 0.304, "mean_on_site_force_constant_N_per_m": {"Lu": 243, "Ge": 618, "O": 238}, "rms_displacement_along_one_axis_at_298_K_Å": {"Lu": 0.07, "Ge": 0.065, "O": 0.092}, "rms_displacement_along_one_axis_at_0_K_Å": {"Lu": 0.03, "Ge": 0.034, "O": 0.058}, "rms_displacement_by_axis_at_298_K_Å": {"Lu": {"a": 0.068, "b": 0.073, "c": 0.068}, "Ge": {"a": 0.063, "b": 0.065, "c": 0.073}, "O": {"a": 0.093, "b": 0.092, "c": 0.098}}}, "ground_state": {"method": "r²SCAN", "program": "dft", "energy_above_hull_meV_per_atom": 19, "magnetic_order": "none"}, "notes_on_the_results": {"notes": ["The zone's boundary is listed only where a wave doubles the cell. The softest mode there has 71% of its kinetic energy on Lu, 17% on O and 11% on Ge, and moves the atoms mostly along b. O moves furthest.", "The remaining notes are on the crystal's structure and ground state.", "Another structure of this formula, one from the Materials Project in space group P2_1/c, lies 6 meV per atom below the crystal."]}, "run_times": {"this_property": ["r²SCAN single point (32 atoms, 32 k-points): 25 s on 4 vCPUs (AMD EPYC).", "r²SCAN single point, 216 runs: from 12 s (32 atoms, 32 k-points) to 97 s (64 atoms, 16 k-points) on 16 vCPUs, summing to 1.9 h.", "r²SCAN DFPT permittivity and Born charges with their ground state (32 atoms, 30 k-points, further k-points of its own for the field's response): 59 s on 16 vCPUs (Intel Xeon).", "phonopy, phonon spectrum and thermal properties from given force constants (32 atoms): 24 s on 4 vCPUs (AMD EPYC).", "phonopy, phonon density of states from given force constants (32 atoms): 11 s on 4 vCPUs (AMD EPYC).", "phonopy, phonon dispersion from given force constants (32 atoms): 3 s on 4 vCPUs (AMD EPYC).", "Together these used 31 vCPU-hours."]}}